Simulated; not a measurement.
{"series": "Ir adatoms at an A step (with a square microfacet) of metals' close-packed faces", "what_changes": "the substrate's metal", "about": "These values are gathered from the members' own records, and the series may have further members that aren't given here. A pair of members is compared in the methods that have both. The methods disagree on it if two put it in opposite orders, each by more than any stated margin, and it's otherwise too close to tell if one is within that margin. Signs are counted likewise. A percentage is null where the mean size is within the margin. Agreement between methods doesn't show that they're right.", "quantities": [{"quantity": "energy at the step's foot, from the terrace, in eV", "methods_and_checks": ["Plane-wave PAW in the DFT code. Sites and paths were searched on a learned potential that was corrected to each member's first method, and were converged in every semilocal one, while any hybrid's values are single points. The steps lie only four to six rows apart, and wider terraces weren't tried. That, the slab's thinness and its k-mesh can each move a small value by a large part of itself. It is negative where the step's foot binds the adatom more strongly than the terrace does. It wasn't checked against measurements."], "members": [{"member": "Mg(0001)", "note": "Its own record lists a doubt, and the adatom is only metastable on the surface."}, {"member": "Al(111)", "note": "Its own record lists a doubt, and the adatom is only metastable on the surface."}, {"member": "Ti(0001)", "note": "Its own record lists a doubt, and the adatom is only metastable on the surface."}, {"member": "Co(0001)"}, {"member": "fcc Co(111)"}, {"member": "Ni(111)"}, {"member": "Cu(111)", "note": "Its own record lists a doubt, and the adatom is only metastable on the surface."}, {"member": "Zr(0001)", "note": "Its own record lists a doubt."}, {"member": "Ru(0001)", "note": "Its own record lists a doubt."}, {"member": "Rh(111)", "note": "Its own record lists a doubt, and the adatom is only metastable on the surface."}, {"member": "Pd(111)", "note": "Its own record lists a doubt, and the adatom is only metastable on the surface."}, {"member": "Ag(111)", "note": "Its own record lists a doubt, and the adatom is only metastable on the surface."}, {"member": "Hf(0001)", "note": "Its own record lists a doubt."}, {"member": "Re(0001)"}, {"member": "Os(0001)"}, {"member": "Ir(111)"}, {"member": "Pt(111)", "note": "Its own record lists a doubt."}, {"member": "Au(111)", "note": "Its own record lists a doubt, and the adatom is only metastable on the surface."}], "agreement": {"margin": 0.02}}, {"quantity": "adsorption energy at the step's foot, in eV", "methods_and_checks": ["Plane-wave PAW in the DFT code. Sites and paths were searched on a learned potential that was corrected to each member's first method, and were converged in every semilocal one, while any hybrid's values are single points. The steps lie only four to six rows apart, and wider terraces weren't tried. That, the slab's thinness and its k-mesh can each move a small value by a large part of itself. An adsorption energy is from the clean slab and the free atom, and is negative where the atom binds. Against 26 measured adsorption energies of metal atoms, nearly all on metals, r²SCAN+rVV10's median error is 26% (0.53 eV; always guessing the measured median gives 15%), and it binds too strongly in 21. That misses our mark of 10%."], "members": [{"member": "Mg(0001)", "note": "Its own record lists a doubt, and the adatom is only metastable on the surface."}, {"member": "Al(111)", "note": "Its own record lists a doubt, and the adatom is only metastable on the surface."}, {"member": "Ti(0001)", "note": "Its own record lists a doubt, and the adatom is only metastable on the surface."}, {"member": "Co(0001)"}, {"member": "fcc Co(111)"}, {"member": "Ni(111)"}, {"member": "Cu(111)", "note": "Its own record lists a doubt, and the adatom is only metastable on the surface."}, {"member": "Zr(0001)", "note": "Its own record lists a doubt."}, {"member": "Ru(0001)", "note": "Its own record lists a doubt."}, {"member": "Rh(111)", "note": "Its own record lists a doubt, and the adatom is only metastable on the surface."}, {"member": "Pd(111)", "note": "Its own record lists a doubt, and the adatom is only metastable on the surface."}, {"member": "Ag(111)", "note": "Its own record lists a doubt, and the adatom is only metastable on the surface."}, {"member": "Hf(0001)", "note": "Its own record lists a doubt."}, {"member": "Re(0001)"}, {"member": "Os(0001)"}, {"member": "Ir(111)"}, {"member": "Pt(111)", "note": "Its own record lists a doubt."}, {"member": "Au(111)", "note": "Its own record lists a doubt, and the adatom is only metastable on the surface."}], "agreement": {"margin": 0.02, "all methods": {"on_each_member's_sign": {"agree": 18, "disagree": 0}, "on_each_pair's_order": {"agree": 146, "disagree": 3, "too_close_to_tell": 1}}}}, {"quantity": "barrier for hopping along the step's foot, in eV", "methods_and_checks": ["Plane-wave PAW in the DFT code. Sites and paths were searched on a learned potential that was corrected to each member's first method, and were converged in every semilocal one, while any hybrid's values are single points. The steps lie only four to six rows apart, and wider terraces weren't tried. That, the slab's thinness and its k-mesh can each move a small value by a large part of itself. A barrier for hopping is the highest saddle on the lowest route that was found from the adatom's lowest site to a copy of it, less that site's energy. Against 5 measured barriers along steps, r²SCAN+rVV10's median error is 35% (0.27 eV), and against 10 measured Ehrlich–Schwoebel barriers it is 0.15 eV (120% of their mean size), with 0.68 eV the worst. PBEsol's are 39% and 136%, and RPBE's 30% and 98%. Always guessing the median measured value would err by 18% and 0.05 eV (44%), so both miss our marks. It was noticed afterwards that one measured descent probably counts from a trap at the step's brink. Counted so, r²SCAN+rVV10's median error falls to 0.10 eV (85%), which still misses. Real steps have kinks, at which descent can be easier."], "members": [{"member": "Ti(0001)", "note": "Its own record lists a doubt, and the adatom is only metastable on the surface."}, {"member": "Co(0001)"}, {"member": "fcc Co(111)"}, {"member": "Ni(111)"}, {"member": "Cu(111)", "note": "Its own record lists a doubt, and the adatom is only metastable on the surface."}, {"member": "Zr(0001)", "note": "Its own record lists a doubt."}, {"member": "Ru(0001)", "note": "Its own record lists a doubt."}, {"member": "Rh(111)", "note": "Its own record lists a doubt, and the adatom is only metastable on the surface."}, {"member": "Pd(111)", "note": "Its own record lists a doubt, and the adatom is only metastable on the surface."}, {"member": "Ag(111)", "note": "Its own record lists a doubt, and the adatom is only metastable on the surface."}, {"member": "Hf(0001)", "note": "Its own record lists a doubt."}, {"member": "Re(0001)"}, {"member": "Os(0001)"}, {"member": "Ir(111)"}, {"member": "Pt(111)", "note": "Its own record lists a doubt."}, {"member": "Au(111)", "note": "Its own record lists a doubt, and the adatom is only metastable on the surface."}], "agreement": {"margin": 0.02}}, {"quantity": "Ehrlich–Schwoebel barrier, by a hop, in eV"}, {"quantity": "Ehrlich–Schwoebel barrier, by exchange, in eV"}]}